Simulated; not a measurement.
{"series": "XPS lines: one dangling bond's passivants (at H114, a dangling bond on Ga, backed by two As and one O) in a stack of Al₂O₃ on cation-terminated In₀.₅Ga₀.₅As(001), by the passivant", "what_changes": "the passivant. The atom with the hole differs too, as each member says", "about": "These values are gathered from the members' own records, and the series may have further members that aren't given here. A pair of members is compared in the methods that have both. The methods disagree on it if two put it in opposite orders, each by more than any stated margin, and it's otherwise too close to tell if one is within that margin. Signs are counted likewise. A percentage is null where the mean size is within the margin. Agreement between methods doesn't show that they're right.", "quantities": [{"quantity": "the change that the defect makes in an atom's Ga 2p binding energy, in eV, with the defect in charge 0", "methods_and_checks": ["XPS binding energies by ΔSCF in VASP 6.6.1, with plane waves to 420 eV and PAW potentials, in the screened hybrid HSE06, the meta-GGA r²SCAN and the GGA PBEsol, each self-consistent. A binding energy is the total energy with one core electron taken from one atom, less the ground state's, with the atoms held. The valence electrons relax about the hole. The hole is spherical and has no spin, and the other core electrons are frozen, so there are no multiplets, spin–orbit splittings, satellites or widths. The structures were relaxed beforehand in our DFT code's HSE06. The runs have the one k-point (¼, ¼, ¼). The electron leaves the cell, and the hole's periodic images are removed by this study's own solution of Komsa and Pasquarello's model, with the layers' calculated optical permittivities. That leaves a lone hole at its nearest interface, with the thick layer on each side going on for ever, and with any layer of under 8.5 Å between them as it is. No layer has free carriers. The defect has the lowest form that a search found near its site, from starts that were built by rule or proposed by learned potentials. It's named as it was built, and its bonds show what it became. Only a few of the added and near atoms have a hole. Most near ones were picked for a bond to an added atom or for the largest change of their potential in our DFT code, so they aren't typical. Each charge has the spin that a search for lower electronic states found in our DFT code, and keeps it with the hole. Of the charges that stayed at the defect, those given are up to three that HSE06 has lowest as the Fermi level crosses the gap of In₀.₅Ga₀.₅As, with the one at its top, and the neutral one of a bare O vacancy. None under −4 was tried, and those over +4 only for some impurities and added protons. The defect's own images are removed by that model too, with static permittivities, and its cell is lined up with the clean stack at the far atoms. Each binding energy is calculated as a difference from the same line in a gas. A shift uses no measured value. The valence edge of In₀.₅Ga₀.₅As is its bulk's, at the layer's middle in the clean stack, in each functional's own bands, and a crystal's includes spin–orbit coupling. Its distance from this cell's last filled level is our DFT code's, with r²SCAN's for PBEsol. A measurement from the Fermi level is higher by that level's height over the edge. Against measurements, this study's HSE06 values (r²SCAN's at metals) were off on average by 0.32 eV (28.4%) in 55 shifts of atoms at interfaces or defects (with the right sign in 50 of the 51 of 0.3 eV or more), 0.33 eV (12.1%) in 16 shifts between layers (with the right sign in 16 of the 16 of 0.3 eV or more) and 0.42 eV (42% of a typical shift of 1 eV) in 38 lines counted from another element's or from a metal's Fermi level. Our marks are 25% with nine right signs in ten for each of the first two groups, and 0.5 eV for the third. By those, the first misses. Without GeO₂'s values, whose miss led us to change Ge's PAW file, the first group was 0.29 eV (26.6%) off, and the first misses. 49 more measured values have no calculated one. A measured peak's assignment to a bonding is itself often inferred, and some were measured on another shell, as Ga's and Ge's 3d. Of the shifts in the first two groups, Ga's 6 were 0.39 eV (55%) off, too small. As a test of the frozen core, HSE06's shifts between gas molecules were set against all-electron ΔSCF in PySCF: Ga 2p was, on average over 2 shifts, 0.08 eV (5%) too large. Each value is one atom's, in one small model, and atoms of one bonding differ by a few tenths of an eV in a glass. The core is frozen but for the hole."], "members": [{"member": "a dangling bond on Ga, backed by two As and one O, with Cl (built at H114), 0.1 Å into the In₀.₅Ga₀.₅As from interface 1: Ga102, bonded to the added Cl, with bonds to two As, one Cl and one O", "HSE06": 0.55, "r²SCAN": 0.5, "PBEsol": 0.45}, {"member": "a dangling bond on Ga, backed by two As and one O, with F (built at H114), 0.1 Å into the In₀.₅Ga₀.₅As from interface 1: Ga102, bonded to the added F, with bonds to two As, one F and one O", "HSE06": 0.3, "r²SCAN": 0.25, "PBEsol": 0.21}, {"member": "a dangling bond on Ga, backed by two As and one O, with OH (built at H114), 0.2 Å into the amorphous Al₂O₃ from interface 1: Ga102, bonded to the added O, with bonds to two As and two O", "HSE06": 0.07, "r²SCAN": 0.04, "PBEsol": 0.02}], "agreement": {"margin": 0.1, "all methods": {"on_each_member's_sign": {"agree": 2, "disagree": 0, "too_close_to_tell": 1}, "on_each_pair's_order": {"agree": 3, "disagree": 0}}, "r²SCAN against HSE06": {"on_each_member's_sign": {"agree": 2, "disagree": 0, "too_close_to_tell": 1}, "on_each_pair's_order": {"agree": 3, "disagree": 0}, "mean_difference": -0.0433, "mean_absolute_difference_as_percent_of_the_mean_size": 14.1, "mean_absolute_difference_in_changes_between_members_as_percent_of_their_mean_size": 4.2}, "PBEsol against HSE06": {"on_each_member's_sign": {"agree": 2, "disagree": 0, "too_close_to_tell": 1}, "on_each_pair's_order": {"agree": 3, "disagree": 0}, "mean_difference": -0.08, "mean_absolute_difference_as_percent_of_the_mean_size": 26.1, "mean_absolute_difference_in_changes_between_members_as_percent_of_their_mean_size": 10.4}}}, {"quantity": "the change that the defect makes in an atom's O 1s binding energy, in eV, with the defect in charge 0", "methods_and_checks": ["XPS binding energies by ΔSCF in VASP 6.6.1, with plane waves to 420 eV and PAW potentials, in the screened hybrid HSE06, the meta-GGA r²SCAN and the GGA PBEsol, each self-consistent. A binding energy is the total energy with one core electron taken from one atom, less the ground state's, with the atoms held. The valence electrons relax about the hole. The hole is spherical and has no spin, and the other core electrons are frozen, so there are no multiplets, spin–orbit splittings, satellites or widths. The structures were relaxed beforehand in our DFT code's HSE06. The runs have the one k-point (¼, ¼, ¼). The electron leaves the cell, and the hole's periodic images are removed by this study's own solution of Komsa and Pasquarello's model, with the layers' calculated optical permittivities. That leaves a lone hole at its nearest interface, with the thick layer on each side going on for ever, and with any layer of under 8.5 Å between them as it is. No layer has free carriers. The defect has the lowest form that a search found near its site, from starts that were built by rule or proposed by learned potentials. It's named as it was built, and its bonds show what it became. Only a few of the added and near atoms have a hole. Most near ones were picked for a bond to an added atom or for the largest change of their potential in our DFT code, so they aren't typical. Each charge has the spin that a search for lower electronic states found in our DFT code, and keeps it with the hole. Of the charges that stayed at the defect, those given are up to three that HSE06 has lowest as the Fermi level crosses the gap of In₀.₅Ga₀.₅As, with the one at its top, and the neutral one of a bare O vacancy. None under −4 was tried, and those over +4 only for some impurities and added protons. The defect's own images are removed by that model too, with static permittivities, and its cell is lined up with the clean stack at the far atoms. Each binding energy is calculated as a difference from the same line in a gas, and put on an absolute scale by the measured O 1s at 539.9 eV in H₂O (as given in Huang, J. Chem. Theory Comput., 20, 7990, 2024). A shift uses no measured value. The valence edge of In₀.₅Ga₀.₅As is its bulk's, at the layer's middle in the clean stack, in each functional's own bands, and a crystal's includes spin–orbit coupling. Its distance from this cell's last filled level is our DFT code's, with r²SCAN's for PBEsol. A measurement from the Fermi level is higher by that level's height over the edge. Against measurements, this study's HSE06 values (r²SCAN's at metals) were off on average by 0.32 eV (28.4%) in 55 shifts of atoms at interfaces or defects (with the right sign in 50 of the 51 of 0.3 eV or more), 0.33 eV (12.1%) in 16 shifts between layers (with the right sign in 16 of the 16 of 0.3 eV or more) and 0.42 eV (42% of a typical shift of 1 eV) in 38 lines counted from another element's or from a metal's Fermi level. Our marks are 25% with nine right signs in ten for each of the first two groups, and 0.5 eV for the third. By those, the first misses. Without GeO₂'s values, whose miss led us to change Ge's PAW file, the first group was 0.29 eV (26.6%) off, and the first misses. 49 more measured values have no calculated one. A measured peak's assignment to a bonding is itself often inferred, and some were measured on another shell, as Ga's and Ge's 3d. Of the shifts in the first two groups, O's 12 were 0.50 eV (32.1%) off. As a test of the frozen core, HSE06's shifts between gas molecules were set against all-electron ΔSCF in PySCF: O 1s was, on average over 15 shifts, 0.02 eV (1%) off. Each value is one atom's, in one small model, and atoms of one bonding differ by a few tenths of an eV in a glass. The core is frozen but for the hole."], "members": [{"member": "a dangling bond on Ga, backed by two As and one O, with Cl (built at H114), 0.1 Å into the In₀.₅Ga₀.₅As from interface 1: O111, 3.9 Å from the defect's centre, with bonds to two Al and one In", "HSE06": -0.16, "r²SCAN": -0.15, "PBEsol": -0.15}, {"member": "a dangling bond on Ga, backed by two As and one O, with F (built at H114), 0.1 Å into the In₀.₅Ga₀.₅As from interface 1: O231, 3.4 Å from the defect's centre, with bonds to three Al", "HSE06": -0.06, "r²SCAN": -0.05, "PBEsol": -0.06}, {"member": "a dangling bond on Ga, backed by two As and one O, with OH (built at H114), 0.2 Å into the amorphous Al₂O₃ from interface 1: O231, 2.9 Å from the defect's centre, with bonds to three Al", "HSE06": 0.15, "r²SCAN": 0.16, "PBEsol": 0.15}, {"member": "a dangling bond on Ga, backed by two As and one O, with Si in place of the Ga (built at H114 and Ga102), 0.2 Å into the In₀.₅Ga₀.₅As from interface 1: O108, bonded to the added Si, with bonds to one Al, one In and one Si", "HSE06": 0.54, "r²SCAN": 0.57, "PBEsol": 0.55}], "agreement": {"margin": 0.1, "all methods": {"on_each_member's_sign": {"agree": 3, "disagree": 0, "too_close_to_tell": 1}, "on_each_pair's_order": {"agree": 5, "disagree": 0, "too_close_to_tell": 1}}, "r²SCAN against HSE06": {"on_each_member's_sign": {"agree": 3, "disagree": 0, "too_close_to_tell": 1}, "on_each_pair's_order": {"agree": 5, "disagree": 0, "too_close_to_tell": 1}, "mean_difference": 0.015, "mean_absolute_difference_as_percent_of_the_mean_size": 6.6, "mean_absolute_difference_in_changes_between_members_as_percent_of_their_mean_size": 2.6}, "PBEsol against HSE06": {"on_each_member's_sign": {"agree": 3, "disagree": 0, "too_close_to_tell": 1}, "on_each_pair's_order": {"agree": 5, "disagree": 0, "too_close_to_tell": 1}, "mean_difference": 0.005, "mean_absolute_difference_as_percent_of_the_mean_size": 2.2, "mean_absolute_difference_in_changes_between_members_as_percent_of_their_mean_size": 1.7}}}]}